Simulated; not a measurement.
{"formula": "Hf2Cu2Al3", "space_group": "Cmcm", "property": "plasma frequency and Fermi velocity", "method": {"name": "r²SCAN", "program": "The DFT code and BoltzTraP2 26.3.1", "known_error": "In our tests on 28 metals, its plasma frequencies missed the measured ones by 13% in the median and were mostly too high, most of all in the magnets Fe and FeSn, at 1.7 and 2.6 times the measured."}, "notes": ["BoltzTraP2 interpolated the bands from 1156 irreducible k-points. The sums over the Fermi surface are at 300 K, without spin–orbit coupling. The plasma frequency is Drude's, unscreened. All electrons are taken to have one mean free path λ, which isn't calculated. Correlations that make electrons heavier are left out."], "values": {"plasma_frequency_eV": 3.24, "rms_fermi_velocity_1e5_m_per_s": 3.85, "resistivity_times_mean_free_path_1e-16_ohm_m2": 20.0, "lowest_plasma_frequency_eV": 2.66, "highest_plasma_frequency_eV": 4.01, "resistivity_times_mean_free_path_along_best_axis_1e-16_ohm_m2": 14.0, "resistivity_times_mean_free_path_along_worst_axis_1e-16_ohm_m2": 27.9}, "structure": {"cell": {"a": 4.196, "b": 18.555, "c": 5.801}, "sites": [["Hf", "4c", 0, 0.0161, 0.25], ["Hf", "4c", 0, 0.8472, 0.25], ["Cu", "8f", 0, 0.2862, 0.0021], ["Al", "4c", 0, 0.1751, 0.25], ["Al", "8f", 0, 0.4226, 0.0121]], "relaxed_in": "r²SCAN", "starting_structure": "a calculated one from the Alexandria database"}, "ground_state": {"method": "r²SCAN", "program": "dft", "energy_above_hull_meV_per_atom": 111, "magnetic_order": "none"}, "notes_on_the_results": {"notes": ["The plasma frequency is 4.01 eV along c, 2.90 along a and 2.66 along b, with a root mean square of 3.24. On their own k-mesh, these sums have 0.44 states per eV and atom at the Fermi level.", "The resistivity times λ is 14.0 × 10⁻¹⁶ Ω m² along c, 23.2 along a and 27.9 along b, with a harmonic mean of 20.0."]}, "run_times": {"this_property": ["r²SCAN single point with band energies, 8 runs (14 atoms, 240 k-points): from 9 s (bands at 170 k-points) to 51 s (bands at 320 k-points) on 16 vCPUs, summing to 4.1 min.", "BoltzTraP2, band interpolation and Boltzmann transport, 4 runs (14 atoms, 7 bands): from 3 s (170 irreducible k-points) to 7 s (1,156 irreducible k-points) on 4 vCPUs (AMD EPYC), summing to 19 s.", "Together these used 67 vCPU-minutes."]}}